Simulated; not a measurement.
{"formula": "V2RhPd2", "space_group": "I4/mmm", "property": "optical response and colour of a metal", "method": {"name": "r²SCAN", "program": "dft", "known_error": "In our tests on 21 metals, its reflectance near 633 nm missed the measured one by 4 percentage points in the median, but by 19 to 28 in copper, TiN and AuAl₂, and in an earlier test by 38 in VN."}, "notes": ["The spectrum is that of independent particles, without local fields or spin–orbit coupling. The free electrons' damping isn't calculated, but taken as 0.1 eV. The transitions between bands are smeared by 0.1 eV, and their lifetimes, which would smooth peaks and dips, are left out.", "A reflectance is a flat surface's at normal incidence, and the colour is that of its mirror reflection in daylight. They and ε are means over polarisations. The film is free-standing and has that mean ε, and the sunlight is AM1.5G. The sphere is far smaller than the wavelength, and a value for a range is a mean over photon energy.", "These are the figures of the magnetic order that is given, and can change much with that order. The plasma energy and colour can be far off if the moments are false.", "The lowest plasmon is taken as the first energy at which ε₁ rises through zero with an ε₂ under 2, or under 5 if that zero is sharp. The strongest peak of energy loss can lie far higher. Over 8 eV ε₁ often grazes zero, so the plasmon can be many eV wide, and another zero could have counted. Its energy hasn't been tested against measurement."], "caution": "The crystal's structure or ground state is in some doubt; see the notes after the results.", "structure": {"cell": {"a": 2.722, "c": 18.93}, "sites": [["V", "4e", 0, 0, 0.405], ["Rh", "2a", 0, 0, 0], ["Pd", "4e", 0, 0, 0.1945]], "relaxed_in": "r²SCAN", "starting_structure": "a calculated one from the Alexandria database"}, "values": {"unscreened_plasma_energy_of_free_electrons_eV": 4.1, "least_unscreened_plasma_energy_over_polarisations_eV": 2.42, "polarisation_of_plasmon_and_onset": "across c", "lowest_plasmon_eV": 10.04, "interband_onset_eV": null, "reflectance_percent": {"450 nm": 63, "550 nm": 63, "633 nm": 65, "650 nm": 66}, "permittivity_at_633_nm": {"ε1": -6.1, "ε2": 35}, "interband_ε2": {"0.5 eV": 89, "0.75 eV": 82, "1 eV": 55, "1.25 eV": 45, "1.5 eV": 40, "2 eV": 34, "3 eV": 21, "5 eV": 8.2}, "plasmonic_quality_−ε1/ε2_at_633_nm": 0.17, "colour_CIELAB": {"L*": 84, "a*": 2, "b*": 0, "C*": 2}, "sunlight_absorbed_by_an_opaque_piece_percent": 34, "daylight_through_a_10_nm_film_percent": 13, "width_of_hyperbolic_range_eV": 0.0, "absorption_of_a_small_sphere_in_water_um2_per_um3": {"400 to 700 nm": 9.5, "700 to 1350 nm": 3.2}, "mean_interband_ε2_from_800_to_2500_nm": 61}, "ground_state": {"method": "r²SCAN", "program": "dft", "energy_above_hull_meV_per_atom": 24, "magnetic_order": "antiferromagnetic"}, "notes_on_the_results": {"notes": ["The free electrons' plasma energy is 4.10 eV (4.7 across c and 2.4 along c). The plasmon is given for light polarised across c, where the crystal conducts best. That polarisation's ε₁ first rises through zero at 1.47 eV, but with an ε₂ of 40 that is too damped to count as a plasmon. The lowest zero that is sharp, or has little loss, is the plasmon at 10.04 eV.", "For light polarised across c, the ε₂ of the transitions between bands is already over 1 at 0.3 eV, the lowest energy that is looked at, so no onset is given. A clear window, in which it stays under 1 just above the plasmon, is looked for only where the plasmon lies under 5 eV.", "At 633 nm, depending on the polarisation, it reflects 67% across c and 62% along c, a contrast of 5 points.", "The absorption of a small sphere of it in water has no strong, clear peak between 0.5 and 5 eV, but rises to 58 μm² per μm³ by 5 eV. The sphere's plasmon needs ε₁ near −3.5 and a small ε₂.", "From 0.3 eV, the lowest energy that is looked at, to 0.73 eV, ε₁ is negative for one polarisation and positive for another, and that is the widest of several such stretches. But to count as hyperbolic it has to be larger in size than ε₂ in both, and no such range is 0.05 eV wide. Within that stretch it comes nearest at 0.42 eV, where ε is −79 + 109i across c and 72 + 101i along c.", "The remaining notes are on the crystal's structure and ground state.", "Only some starts reach its moments, and DFT often gives such a metal moments that the real one lacks, so this one's may not be real."]}, "run_times": {"this_property": ["r²SCAN single point with independent-particle optics (10 atoms, 800 k-points, 176 bands, k·p interpolation between the k-points, spin-polarised): 2.4 min on 16 vCPUs (AMD EPYC)."]}}